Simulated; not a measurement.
{"material": "Pm-3m LaMg(100) on P2₁/c Co₂Al₉(001)", "family": "joints between two conductors", "design": {"substrate": "Co2Al9", "film": "LaMg", "fit": 1}, "method": "One abrupt interface between two stoichiometric slabs in vacuum, at 0 K, with the film strained to the substrate. Indices are on the axes of each space group's standard setting. Each crystal was relaxed beforehand in r²SCAN+rVV10 in VASP. The learned potential PET-MAD ranked its faces and endings, and with D3 chose the arrangement, and but for magnetic metals and some other magnets set the film's thinning and inner displacements and each slab's far face, which DFT holds as they are. r²SCAN+rVV10 in our DFT code (PAW, 480 eV, dipole correction) relaxed up to 6 Å on each side of the interface, and the same atoms of each slab alone, for up to three pairs of endings. The values are those of the pair with the highest work of separation less the cost of its two cuts, which is the potential's less what the bare slabs gain in DFT.", "check_against_measurements": {"summary": "The works were compared with published values for 30 pairs. The 6 pairs of solid elements, whose values rest on estimated surface energies, were 0.27 J/m² off (root mean square), but the 24 of a metal on a carbide, nitride or boride, mostly measured as liquid drops and then raised by 28% (the median by which the solid metals' calculated surface energies exceed their liquids' measured surface tensions), were 1.3 J/m² too high on average, and their differences hardly beat predicting none (1.15 against 1.26 J/m²). The work functions of 41 faces, nearly all of elements, were 0.31 eV off, and 0.11 eV too low on average. Works between other compounds, and the distance, are unchecked. About a fifth of the library was added after this comparison: most of its magnets, ordered alloys and semimetals, every crystal of over 24 atoms, and those with Pr, Nd or a noble gas.", "properties": {"work of separation": {"bar": "missed, with an error in a change of 1.18 J/m², against a bar of 0.45 and 1.44 for predicting no change", "least_change_taken_as_resolved": "1.45 J/m²"}, "contact potential": {"bar": "missed, with an error in a change of 0.41 eV, against a bar of 0.30 and 0.82 for predicting no change", "least_change_taken_as_resolved": "0.45 eV"}}}, "warnings": ["Nothing tests how far the two crystals would react in time, or whether this interface could be grown. Other faces, endings or oxygen contents can give very different values."], "caution": "Some of these results are doubtful; see the notes after them.", "substrate": {"formula": "Co2Al9", "space_group": "P2_1/c", "lattice_lengths_A": [6.127, 6.216, 8.448], "face": "(001)", "cells_in_the_ending": 1, "outer_planes_before_relaxing": "Co, Al₂ at 0.5 Å, Al₂ at 0.9 Å, Co at 1.4 Å", "on_the_relaxed_bare_face": "each element's outermost atom lies at a depth of 0.0 Å for Co and 0.0 Å for Al", "bare_work_function_eV": 4.4}, "film": {"formula": "LaMg", "space_group": "Pm-3m", "lattice_lengths_A": [3.963, 3.963, 3.963], "face": "(100)", "cells_in_the_ending": 1, "outer_planes_before_relaxing": "La, Mg at 2.0 Å", "on_the_relaxed_bare_face": "each element's outermost atom lies at a depth of 0.0 Å for La and 1.9 Å for Mg", "note": "The lattice lengths are the unstrained crystal's, and the bare levels the strained film's.", "bare_work_function_eV": 2.56}, "fit": "5 cells of LaMg(100) on 2 of Co₂Al₉(001), with [02-1] along [110], in 76.2 Å² and 96 atoms; the film is strained by −0.8% and −2.2% in the plane and +2.2% along its normal", "values": {"work_of_separation_J_per_m2": 2.47, "shortest_distance_across_A": 2.49, "contact_potential_eV": -1.84}, "standard_errors": {}, "definitions": {"work_of_separation_J_per_m2": "The energy to part the interface into two relaxed slabs, with the film still strained.", "shortest_distance_across_A": "The shortest distance between an atom of the substrate and one of the film.", "contact_potential_eV": "The film's work function less the substrate's, on the bare faces that join."}, "search": ["the learned potential PET-MAD, with D3's dispersion, relaxed 64 placings of 4 pairs of endings, and has a work of separation of 2.65 J/m² for this one", "Co₂Al₉ ends, before relaxing and in one cell of its face, in Co, Al₂ at 0.5 Å, Al₂ at 0.9 Å, Co at 1.4 Å", "LaMg ends, before relaxing and in one cell of its face, in La, Mg at 2.0 Å"], "other_endings": ["in the same DFT with Co₂Al₉ ending in Al, Al₃ at 0.4 Å, Al at 0.7 Å, Co at 1.8 Å, which ranks 0.21 J/m² behind: contact potential −1.58 eV and work of separation 2.26 J/m², with a bare work function of 4.15 eV for Co₂Al₉ and La–Al nearest across (its joined cell's furthest atom, of Al, moved 0.67 Å)", "in the same DFT with LaMg ending in Mg, La at 2.0 Å, which ranks 0.46 J/m² behind: contact potential −0.92 eV and work of separation 2.02 J/m², with a bare work function of 3.48 eV for LaMg and Mg–Co nearest across (its joined cell's furthest atom, of Mg, moved 0.76 Å)"], "bonding": "shortest distance across 2.49 Å (La–Co, the film's atom first); contacts within 1.17 times their covalent radii and 0.7 Å of both atoms' shortest: La–Co 6.6 per nm² at 2.49–3.32 Å, La–Al 22.3 per nm² at 3.02–3.68 Å", "structure": {"cell_A": [[6.127, 6.216, 0.0], [-6.127, 6.216, 0.0], [0.0, 0.0, 38.4]], "symbols": "Al Al Al Al Al Co Al Al Al Al Co Al Al Al Al Al Co Al Al Al Al Co Al Al Al Al Al Co Al Al Al Al Co Al Al Al Al Al Co Al Al Al Al Co Al Al Al Al Al Co Al Al Al Al Co Al Al Al Al Al Co Al Al Al Al Co Mg La Mg La Mg La Mg La Mg La Mg La Mg La Mg La Mg La Mg La Mg La Mg La Mg La Mg La Mg La", "substrate_atoms": 66, "positions_from_the_learned_potential_A": [[-0.08, 0.47, 7.64], [-3.65, 7.98, 7.74], [-1.37, 9.28, 7.72], [1.15, 4.34, 7.81], [3.62, 5.47, 8.19], [0.54, 2.36, 9.03], [-1.59, 7.57, 9.77], [-4.65, 6.44, 9.81], [2.64, 3.35, 9.97], [-0.48, 10.64, 9.99], [3.58, 5.49, 10.62], [0.48, 2.41, 11.57], [-3.18, 7.43, 11.97], [-0.78, 6.21, 11.98], [1.63, 4.99, 12.03], [-2.05, 10.03, 12.32], [-5.15, 6.95, 13.36], [-1.09, 8.03, 13.96], [1.88, 2.92, 13.92], [2.9, 5.86, 14.25], [0.02, 10.97, 14.24], [-2.14, 10.01, 14.79], [-5.32, 6.92, 15.8], [-2.94, 8.08, 15.98], [-0.79, 9.33, 16.78], [2.37, 4.19, 16.82], [4.52, 5.62, 16.22], [1.35, 2.13, 17.67], [-0.25, 7.08, 18.21], [-3.42, 6.37, 17.94], [-2.69, 8.75, 18.81], [-0.33, 3.18, 19.3], [4.25, 5.05, 18.56], [-0.08, 6.68, 7.64], [2.48, 7.98, 7.74], [-1.37, 3.06, 7.72], [1.15, 10.55, 7.81], [-2.51, 5.47, 8.19], [0.54, 8.57, 9.03], [4.54, 7.57, 9.77], [1.47, 6.44, 9.81], [2.64, 9.56, 9.97], [-0.48, 4.42, 9.99], [-2.55, 5.49, 10.62], [0.48, 8.63, 11.57], [2.95, 7.43, 11.97], [5.35, 6.21, 11.98], [-4.5, 4.99, 12.03], [-2.05, 3.81, 12.32], [0.98, 6.95, 13.36], [-1.06, 1.84, 13.95], [1.98, 9.09, 13.87], [-3.11, 5.94, 14.15], [0.07, 4.89, 14.23], [-2.02, 3.87, 14.77], [0.93, 7.17, 15.74], [3.47, 8.27, 16.16], [-0.33, 3.45, 16.58], [-4.02, 4.26, 16.13], [-1.52, 5.8, 16.18], [1.4, 8.67, 17.56], [-0.88, 1.04, 18.06], [2.56, 6.65, 17.92], [-3.45, 3.92, 18.92], [0.46, 11.19, 18.0], [-1.42, 5.06, 18.42], [4.64, 5.66, 30.76], [3.42, 8.15, 28.73], [4.64, 5.66, 26.7], [3.49, 8.12, 24.72], [4.65, 5.47, 22.7], [3.41, 7.81, 20.69], [-3.93, 4.41, 30.76], [-5.16, 6.91, 28.73], [-3.93, 4.42, 26.7], [-5.11, 6.88, 24.62], [-3.98, 4.21, 22.62], [-5.13, 6.88, 20.55], [-2.71, 8.14, 30.76], [2.19, 4.42, 28.73], [-2.71, 8.15, 26.7], [2.13, 4.47, 24.71], [-2.73, 8.44, 22.58], [2.02, 4.75, 20.35], [0.97, 6.9, 30.76], [-0.26, 9.39, 28.73], [0.97, 6.91, 26.7], [-0.26, 9.39, 24.77], [0.93, 7.01, 22.78], [-0.17, 9.41, 20.38], [-0.26, 3.17, 30.76], [-1.48, 5.66, 28.73], [-0.26, 3.18, 26.7], [-1.55, 5.68, 24.66], [-0.21, 3.17, 22.51], [-1.63, 5.8, 20.77]], "relaxed_positions_A": [[-0.08, 0.47, 7.64], [-3.65, 7.98, 7.74], [-1.37, 9.28, 7.72], [1.15, 4.34, 7.81], [3.62, 5.47, 8.19], [0.54, 2.36, 9.03], [-1.59, 7.57, 9.77], [-4.65, 6.44, 9.81], [2.64, 3.35, 9.97], [-0.48, 10.64, 9.99], [3.58, 5.49, 10.62], [0.48, 2.41, 11.57], [-3.18, 7.43, 11.97], [-0.78, 6.21, 11.98], [1.63, 4.99, 12.03], [-2.05, 10.03, 12.32], [-5.15, 6.95, 13.36], [-1.08, 8.02, 14.0], [1.88, 2.91, 13.95], [2.93, 5.88, 14.24], [0.03, 10.95, 14.24], [-2.13, 9.99, 14.79], [-5.28, 6.89, 15.8], [-2.92, 8.07, 16.01], [-0.79, 9.35, 16.8], [2.37, 4.19, 16.79], [4.53, 5.64, 16.2], [1.34, 2.12, 17.67], [-0.26, 7.07, 18.24], [-3.39, 6.38, 18.0], [-2.7, 8.79, 18.83], [-0.26, 3.18, 19.32], [4.22, 5.01, 18.55], [-0.08, 6.68, 7.64], [2.48, 7.98, 7.74], [-1.37, 3.06, 7.72], [1.15, 10.55, 7.81], [-2.51, 5.47, 8.19], [0.54, 8.57, 9.03], [4.54, 7.57, 9.77], [1.47, 6.44, 9.81], [2.64, 9.56, 9.97], [-0.48, 4.42, 9.99], [-2.55, 5.49, 10.62], [0.48, 8.63, 11.57], [2.95, 7.43, 11.97], [5.35, 6.21, 11.98], [-4.5, 4.99, 12.03], [-2.05, 3.81, 12.32], [0.98, 6.95, 13.36], [-1.07, 1.8, 13.99], [1.97, 9.09, 13.9], [-3.09, 5.93, 14.14], [0.09, 4.88, 14.24], [-2.01, 3.85, 14.78], [0.96, 7.14, 15.74], [3.47, 8.28, 16.2], [-0.3, 3.43, 16.58], [-4.04, 4.27, 16.12], [-1.53, 5.77, 16.2], [1.38, 8.68, 17.56], [-0.89, 1.04, 18.09], [2.56, 6.66, 17.97], [-3.43, 3.89, 18.87], [0.46, 11.23, 18.02], [-1.4, 5.02, 18.43], [4.62, 5.68, 30.85], [3.4, 8.17, 28.82], [4.62, 5.69, 26.78], [3.49, 8.15, 24.78], [4.67, 5.5, 22.83], [3.4, 7.87, 20.77], [-3.95, 4.44, 30.85], [-5.18, 6.93, 28.82], [-3.95, 4.45, 26.78], [-5.13, 6.93, 24.74], [-4.03, 4.26, 22.79], [-5.11, 6.92, 20.61], [-2.73, 8.17, 30.85], [2.17, 4.44, 28.82], [-2.73, 8.17, 26.78], [2.11, 4.49, 24.79], [-2.7, 8.43, 22.72], [2.03, 4.76, 20.49], [0.95, 6.93, 30.85], [-0.28, 9.42, 28.82], [0.95, 6.93, 26.78], [-0.27, 9.4, 24.91], [0.89, 7.06, 22.89], [-0.13, 9.43, 20.42], [-0.28, 3.2, 30.85], [-1.5, 5.69, 28.82], [-0.28, 3.2, 26.78], [-1.58, 5.69, 24.72], [-0.23, 3.17, 22.63], [-1.67, 5.75, 20.79]], "largest_force_eV_per_A": 0.042}, "notes_on_the_results": {"warnings": ["The joined cell has rearranged, moving an atom of Al in Co₂Al₉ by 1.6 Å, and another search could end elsewhere."]}, "run_times": ["structure search with the learned potential PET-MAD and D3 (96 atoms): 229 s on 16 vCPUs (AMD EPYC).", "r²SCAN+rVV10 relaxation of a slab in our DFT code, 5 runs (66 to 96 atoms): 70 to 204 s each on 16 vCPUs (AMD EPYC, Intel Xeon).", "r²SCAN+rVV10 single point of a slab in our DFT code, 4 runs (66 to 96 atoms): 49 to 230 s each on 16 vCPUs (Intel Xeon).", "r²SCAN+rVV10 relaxation of a slab in our DFT code, 2 runs (30 atoms): 88 to 131 s each on 16 vCPUs (AMD EPYC, Intel Xeon).", "r²SCAN+rVV10 single point of a slab in our DFT code, 3 runs (30 to 96 atoms): 63 to 685 s each on 16 vCPUs (AMD EPYC, Intel Xeon)."]}